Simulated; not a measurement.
{"formula": "Ni2V2O7", "space_group": "P2_1/c", "property": "surface energy and band edges", "of": {"face": "(1 0 0)", "termination": "O, with O at 1.14 Å beneath it as cut"}, "method": {"name": "r²SCAN+U (U = 2.4 eV on Ni and 1 eV on V) on a slab, with HSE06 for the band edges that are marked so", "program": "dft", "known_error": "Magnets with a gap are untested, and on ten faces of other crystals ionisation energies were on average 0.8 eV too low in r²SCAN and 0.4 eV off in HSE06, and up to 1.7 and 1.1 too low. No slab in those tests had a U."}, "notes": ["The slab was started in the crystal's magnetic order, and no other was tried at the face.", "The band edges are the crystal's own, and leave out the face's states in the gap.", "The moments are sizes, for each element's outermost atoms, however deep those lie. Each is within a sphere whose radius is about 0.4 of its atom's shortest bond, so a change in that bond at the face changes the value by that alone.", "The cut isn't flat, but goes round some atoms.", "The cut breaks 15.5 Ni–O (2.04 to 2.12 Å) bonds per nm², for the two new faces together.", "With a U, the d or f electrons at a face may have several states, and no other was sought.", "The slab is bare and stoichiometric. A learned potential (PET-OMat) chose its cut and starting positions, from which r²SCAN+U relaxed it, with its middle held. A reconstruction may have been missed.", "The remaining notes are on the crystal's structure and ground state.", "In our tests on oxides of divalent Mn or Ni, the gap in r²SCAN with a U was mostly too narrow, by up to 1.8 eV.", "r²SCAN+U can choose the wrong magnetic order, or give one to a crystal that really has none."], "caution": "The crystal's structure or ground state is in some doubt; see the notes after the results.", "values": {"surface_energy_J_per_m2": 0.85, "ionisation_energy_eV": 8.51, "electron_affinity_eV": 5.69, "ionisation_energy_hse06_eV": 9.16, "electron_affinity_hse06_eV": 5.32, "gap_at_face_eV": 2.39, "filled_surface_states_above_valence_top_eV": 0.43, "tensile_surface_stress_averaged_over_directions_N_per_m": -0.2, "outer_atoms_move_out_from_slab_middle_A": {"O": 0.02}, "moment_within_spheres_of_topmost_atoms_μB": {"Ni": 1.6}, "their_moment_within_spheres_in_the_crystal_μB": {"Ni": 1.69}}, "structure": {"cell": {"a": 6.533, "b": 8.295, "c": 9.361, "beta": 99.97}, "sites": [["Ni", "4e", 0.1463, 0.1215, 0.4633], ["Ni", "4e", 0.3035, 0.1127, 0.1792], ["V", "4e", 0.1942, 0.0191, 0.8128], ["V", "4e", 0.362, 0.7404, 0.0315], ["O", "4e", 0.0282, 0.0836, 0.2477], ["O", "4e", 0.1467, 0.6206, 0.9933], ["O", "4e", 0.1691, 0.1307, 0.9599], ["O", "4e", 0.2557, 0.1416, 0.6813], ["O", "4e", 0.3207, 0.6256, 0.6519], ["O", "4e", 0.3961, 0.6305, 0.3763], ["O", "4e", 0.4272, 0.1262, 0.3949]], "relaxed_in": "r²SCAN+U (U = 2.4 eV on Ni and 1 eV on V)", "starting_structure": "a measured one from the Crystallography Open Database", "slab": {"atoms": 132, "thickness_A": 19.3, "surface_cell": {"a": 8.3, "b": 9.36, "gamma": 90.0}}}, "ground_state": {"method": "r²SCAN+U", "program": "dft", "energy_above_hull_meV_per_atom": 0, "magnetic_order": "antiferromagnetic", "kind_of_order_is_decided_in_this_method": false}, "notes_on_the_results": {"notes": ["The remaining notes are on the crystal's structure and ground state.", "The magnetic order is undecided, since the lowest states are too close to rank with confidence."]}, "run_times": {"this_property": ["The learned potential PET-OMat, first guess at the structure, which DFT may not use (44 atoms): 16 s on 4 vCPUs (AMD EPYC).", "The learned potential PET-OMat, screening and relaxations of candidate slabs, 4 runs: from 2.2 min (at most 96 atoms, 1 face) to 15 min (at most 200 atoms, 9 faces) on 16 vCPUs (AMD EPYC), summing to 31 min.", "r²SCAN+U relaxation in a fixed cell, 6 runs (spin-polarised, cell with vacuum): from 1.9 min (88 atoms, 6 k-points, 5 steps) to 4.2 min (132 atoms, 6 k-points, 4 steps) on 16 vCPUs (AMD EPYC), summing to 18 min.", "r²SCAN+U single point, 12 runs (spin-polarised): from 38 s (44 atoms, 36 k-points) to 6.5 min (132 atoms, 12 k-points, cell with vacuum) on 16 vCPUs (AMD EPYC), summing to 26 min.", "r²SCAN+U single point with band energies, 4 runs (spin-polarised): from 18 s (44 atoms, 16 k-points, bands at 1 k-point) to 11 min (132 atoms, 12 k-points, bands at 17 k-points, cell with vacuum) on 16 vCPUs (AMD EPYC), summing to 29 min.", "HSE06 single point with band energies (44 atoms, 16 k-points, bands at 1 k-point, spin-polarised): 1.9 min on 32 vCPUs (AMD EPYC).", "HSE06 single point, 3 runs (88 atoms, 4 k-points, spin-polarised, cell with vacuum): 88 min to 1.9 h each on 32 vCPUs (AMD EPYC), summing to 5.0 h.", "Together these used 189 vCPU-hours.", "These runs were for 3 cuts of its faces together."]}}